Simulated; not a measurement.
{"series": "Permittivity and gap: a (hkl) superlattice of rutile TiO₂ and SiO₂, with 2 and 1 planes of cations in turn, stress-free", "what_changes": "the layers' plane", "about": "These values are gathered from the members' own records, and the series may have further members that aren't given here. A pair of members is compared in the methods that have both. The methods disagree on it if two put it in opposite orders, each by more than any stated margin, and it's otherwise too close to tell if one is within that margin. Signs are counted likewise. A percentage is null where the mean size is within the margin. Agreement between methods doesn't show that they're right.", "quantities": [{"quantity": "1000 over the static permittivity normal to the layers", "methods_and_checks": ["DFT in VASP at 0 K, in small ordered cells, from structures that the learned potential PET-MAD proposed. Each functional has its own relaxations. A ferroelectric cell's permittivity is that of one frozen domain. So a dopant or strain that makes it more polar can lower it here, and yet raise it at room temperature, by bringing the Curie point nearer. No such permittivity has a check against measurements. Of the checks against measurements that bear on such cells, r²SCAN+rVV10 passed 1 and missed 2, as the members' records say. None was of a superlattice. Undoped rutile TiO₂ is much too soft here. Its permittivity in r²SCAN+rVV10 is about 270 along a and 440 along c, against a measured 90 and 167 at room temperature, and 115 and 251 at 4 K (Samara and Peercy). So it probably turns polar too readily with strain or dopants. In PBEsol even the stress-free crystal distorts, by its vibration at (½, ½, ¼), which the real one doesn't."], "members": [{"r²SCAN+rVV10": 19.0, "PBEsol": 19.1, "LDA": 18.9}, {"r²SCAN+rVV10": 31.7, "PBEsol": 31.0, "LDA": 33.5}, {"r²SCAN+rVV10": 25.3, "PBEsol": 25.4, "LDA": 28.2}, {"note": "Its own record lists a doubt.", "r²SCAN+rVV10": 29.4, "PBEsol": 27.4, "LDA": 30.1}]}, {"quantity": "1000 over the mean static permittivity", "methods_and_checks": ["DFT in VASP at 0 K, in small ordered cells, from structures that the learned potential PET-MAD proposed. Each functional has its own relaxations. A ferroelectric cell's permittivity is that of one frozen domain. So a dopant or strain that makes it more polar can lower it here, and yet raise it at room temperature, by bringing the Curie point nearer. No such permittivity has a check against measurements. Of the checks against measurements that bear on such cells, r²SCAN+rVV10 passed 1 and missed 2, as the members' records say. None was of a superlattice. Undoped rutile TiO₂ is much too soft here. Its permittivity in r²SCAN+rVV10 is about 270 along a and 440 along c, against a measured 90 and 167 at room temperature, and 115 and 251 at 4 K (Samara and Peercy). So it probably turns polar too readily with strain or dopants. In PBEsol even the stress-free crystal distorts, by its vibration at (½, ½, ¼), which the real one doesn't."], "members": [{"r²SCAN+rVV10": 17.0, "PBEsol": 18.2, "LDA": 17.7}, {"r²SCAN+rVV10": 20.5, "PBEsol": 17.3, "LDA": 20.1}, {"r²SCAN+rVV10": 24.4, "PBEsol": 25.4, "LDA": 27.2}, {"note": "Its own record lists a doubt.", "r²SCAN+rVV10": 12.7, "PBEsol": 1.9, "LDA": 10.1}]}, {"quantity": "the permittivity between fields of ±1 MV/cm normal to the layers", "methods_and_checks": ["DFT in VASP at 0 K, in small ordered cells, from structures that the learned potential PET-MAD proposed. Each functional has its own relaxations. Of the checks against measurements that bear on such cells, r²SCAN+rVV10 passed none and missed 1, as the members' records say. None was of a superlattice."], "members": [{"r²SCAN+rVV10": 52.9, "PBEsol": 52.3, "LDA": 53.1}, {"r²SCAN+rVV10": 31.5, "PBEsol": 32.1, "LDA": 29.8}, {"r²SCAN+rVV10": 39.6, "PBEsol": 39.3, "LDA": 35.5}, {"note": "Its own record lists a doubt.", "r²SCAN+rVV10": 34.0, "PBEsol": 36.6, "LDA": 33.2}]}, {"quantity": "the gap, in eV", "methods_and_checks": ["DFT in VASP at 0 K, in small ordered cells, from structures that the learned potential PET-MAD proposed. Each functional has its own relaxations, but for the hybrids and any G₀W₀, which are on the r²SCAN+rVV10 structures. Of the checks against measurements that bear on such cells, HSE06 passed 1 and missed none, as the members' records say. None was of a superlattice."], "members": [{"r²SCAN+rVV10": 1.82, "PBEsol": 1.48, "LDA": 1.36, "HSE06": 3.08, "dielectric-dependent hybrid": 2.89}, {"r²SCAN+rVV10": 2.07, "PBEsol": 1.7, "LDA": 1.65, "HSE06": 3.29, "dielectric-dependent hybrid": 3.2}, {"r²SCAN+rVV10": 2.36, "PBEsol": 2.0, "LDA": 1.96, "HSE06": 3.62, "dielectric-dependent hybrid": 3.52}, {"note": "Its own record lists a doubt.", "r²SCAN+rVV10": 1.76, "PBEsol": 1.44, "LDA": 1.43, "HSE06": 2.99, "dielectric-dependent hybrid": 2.83}]}]}